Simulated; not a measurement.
{"molecule": "Mo(CO)2(PF3)", "what": "The cross section and rate for the ionisation of dicarbonyl(trifluorophosphine)molybdenum by electrons, with its polarisability, in the gas", "formula": "C2F3MoO2P", "ligands": {"CO": "carbonyl", "PF3": "trifluorophosphine"}, "about": "Each species is calculated as one molecule in vacuum, in its lowest form found. Molecules are chosen to fill series, and some have never been made.", "series": ["The ions of M(CO)2(PF3), in the gas", "The ions of Mo(CO)2L (L neutral), in the gas", "The ions of Mo(CO)ₙ(PF3), in the gas", "The ions of Mo(CO)₃₋ₙ(PF3)ₙ, in the gas"], "method": {"structure": "The lowest form found of the neutral, a singlet, from starts that the learned potential OrbMol-v2 proposed. It was relaxed in ωB97X-D3(BJ), in PySCF.", "cross_section": "The binary-encounter-Bethe (BEB) model of Kim and Rudd (Phys. Rev. A 50, 3954), a formula with no fitted constant, on the binding and kinetic energies of Hartree–Fock orbitals from PySCF 2.15.1. Those are in def2-TZVP. The level with the largest share (99%) of the orbital that ωB97X-D3(BJ)'s ion lacks is moved to ωB97M-V's vertical ionisation energy, as is any that lies above that, and the others keep Hartree–Fock's energies, which are often too deep. The rates depend strongly on those levels, so they're rougher than the peak. It's the total over all the ions that a collision gives, but leaves out excitation followed by autoionisation. Orbitals of like energies are listed together. Atoms beyond Ne have that basis uncontracted, and SBKJC core potentials, after Huo and Kim (Chem. Phys. Lett. 319, 576). Ionisation from those cores is left out.", "on_G₀W₀'s_levels": "The same sum, on ωB97X-D3(BJ)'s orbitals in that basis, with their binding energies from PySCF's G₀W₀ (density-fitted, by analytic continuation), and with no level moved. Each estimates a band of the photoelectron spectrum, without spin–orbit coupling, though beyond about 20 eV a real band often breaks up into satellites. Levels that DFT puts deeper than 40 eV only keep DFT's energies, and are marked so. A level's make-up is Löwdin's, in the free atoms' orbitals.", "dipole_and_polarisability": "ωB97M-V without its VV10 term, in PySCF, with all electrons in x2c-TZVPPall and diffuse functions. The polarisability is the electronic part alone, from the dipole in small static fields."}, "checks_against_measurements": ["On 1 measured peak cross section of a transition metal's compound, BEB on Hartree–Fock's levels is off by 0.30 Å² (2.0%), but that is too few to judge. BEB on G₀W₀'s levels is off by 9.7%.", "The rates, and the cross sections away from the peak, aren't checked.", "On 23 measured first photoelectron bands of transition metals' compounds (mostly closed shells), G₀W₀ is off by a mean of 0.25 eV (2.6%) and at most 0.7 eV, which passes the limit of 5% that was set beforehand. Their deeper levels aren't checked.", "On 16 measured polarisabilities (of hydrides, halides, three metallocenes and OsO4), ωB97M-V is off by a mean of 0.31 Å³ (3.6%), which passes the limit of 6% that was set beforehand, as do its trends. It had no case like this one, so this counts as unchecked."], "vertical_ionisation_energy_eV": {"ωB97M-V": 8.22, "PBE0-D3(BJ)": 8.41, "r²SCAN-D4": 8.42, "B2GP-PLYP-D3(BJ)": 8.6}, "Hartree–Fock_orbitals_[binding_eV,kinetic_eV,electrons]": [[8.8, 46.4, 2, "moved to the ionisation energy"], [9.1, 45.3, 4], [13.9, 47.7, 2], [16.0, 54.8, 2], [16.7, 51.8, 8], [17.2, 52.0, 2], [17.8, 90.6, 2], [18.2, 87.0, 4], [19.4, 81.4, 4], [20.7, 69.8, 4], [21.2, 72.9, 4], [21.4, 65.2, 2], [24.8, 62.4, 2], [39.9, 76.7, 4], [44.1, 104.8, 4], [45.6, 92.8, 2], [50.0, 48.8, 6], [81.0, 32.4, 2], [308.9, 436.2, 4], [560.9, 794.4, 4], [716.4, 1013.4, 6]], "BEB_cross_section_Å²": {"10 eV": 0.535, "12 eV": 1.41, "15 eV": 2.57, "20 eV": 4.84, "30 eV": 9.49, "50 eV": 13.9, "70 eV": 15.5, "100 eV": 15.9, "200 eV": 13.6, "500 eV": 8.57, "1000 eV": 5.35}, "its_peak": {"eV": 92, "Å²": 15.9}, "BEB_rate_coefficient_for_Maxwellian_electrons_m³_per_s": {"kT = 2 eV": {"value": 6.5e-16, "with_the_methods'_highest_and_lowest_ionisation_energies": [5.9e-16, 6.5e-16]}, "kT = 3 eV": {"value": 3.9e-15, "with_the_methods'_highest_and_lowest_ionisation_energies": [3.7e-15, 3.9e-15]}, "kT = 5 eV": {"value": 2.1e-14, "with_the_methods'_highest_and_lowest_ionisation_energies": [2e-14, 2.1e-14]}, "kT = 10 eV": {"value": 1e-13, "with_the_methods'_highest_and_lowest_ionisation_energies": [9.8e-14, 1e-13]}}, "on_G₀W₀'s_levels": {"G₀W₀_levels_[binding_eV,kinetic_eV,electrons,make-up]": [[8.2, 48.5, 4, "70% Mo 4d"], [8.5, 48.1, 2, "69% Mo 4d"], [12.6, 55.2, 2, "35% F 2p, 22% Mo 4d"], [14.3, 57.5, 2, "47% O 2p, 20% C 2p"], [14.8, 54.7, 2, "50% O 2p, 28% C 2p"], [14.9, 61.2, 2, "40% O 2p, 23% F 2p"], [14.9, 67.5, 4, "36% F 2p, 32% O 2p"], [15.2, 90.4, 2, "93% F 2p"], [15.3, 59.3, 4, "41% O 2p, 26% C 2p"], [15.5, 73.2, 2, "60% F 2p, 20% O 2p"], [16.8, 81.0, 4, "96% F 2p"], [17.9, 64.6, 2, "62% F 2p"], [18.0, 70.9, 2, "41% O 2p"], [18.5, 63.0, 2, "25% O 2p, 22% F 2p"], [18.7, 73.0, 4, "68% F 2p"], [22.0, 62.3, 2, "57% F 2p, 24% P 3s"], [33.5, 77.9, 4, "57% O 2s"], [37.6, 105.5, 4, "88% F 2s"], [39.1, 90.3, 2, "75% F 2s"], [44.6, 49.1, 6, "97% Mo 4p", "DFT's"], [71.5, 32.8, 2, "94% Mo 4s", "DFT's"], [282.3, 435.4, 4, "99% C 1s", "DFT's"], [524.2, 793.7, 4, "100% O 1s", "DFT's"], [674.5, 1012.8, 6, "100% F 1s", "DFT's"]], "BEB_cross_section_Å²": {"10 eV": 0.792, "12 eV": 1.72, "15 eV": 3.05, "20 eV": 6.4, "30 eV": 11.8, "50 eV": 16.7, "70 eV": 18.4, "100 eV": 18.6, "200 eV": 15.8, "500 eV": 9.86, "1000 eV": 6.13}, "its_peak": {"eV": 88, "Å²": 18.7}, "BEB_rate_coefficient_for_Maxwellian_electrons_m³_per_s": {"kT = 2 eV": 8.6e-16, "kT = 3 eV": 5.1e-15, "kT = 5 eV": 2.7e-14, "kT = 10 eV": 1.2e-13}, "agreement": "Its first level, at 8.18 eV, is 1% below ωB97M-V's vertical ionisation energy without its spin–orbit shift. Its peak is 18% above that on Hartree–Fock's levels, and its rate at kT = 3 eV is 29% above theirs."}, "in_ωB97M-V": {"dipole_moment_D": 6.26, "mean_polarisability_Å³": 13.9}, "atoms_in_ωB97X-D3(BJ)_Å": "Mo 0.000 0.000 0.000; C -0.624 1.063 1.453; O -1.035 1.695 2.326; C -1.565 -1.058 0.253; O -2.526 -1.674 0.420; F -1.719 0.810 -2.687; P -1.285 1.273 -1.242; F -2.716 1.662 -0.734; F -0.827 2.728 -1.649", "run_times": ["ωB97X-D3(BJ) relaxations of a neutral species, with its vibrations, and its single points in four functionals and with spin–orbit coupling, and its ions at that structure, its Hartree–Fock orbitals and its dipole in small fields, in PySCF (9 atoms): 2,164 s on 8 vCPUs (AMD EPYC).", "ωB97X-D3(BJ) single points of a neutral and its cation, with the neutral's Hartree–Fock orbitals and G0W0 levels, in PySCF (9 atoms): 147 s on 8 vCPUs (Intel Xeon)."]}